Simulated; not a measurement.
{"formula": "Ca4In3", "space_group": "R-3", "property": "optical response and colour of a metal", "method": {"name": "r²SCAN", "program": "dft", "known_error": "In our tests on 21 metals, its reflectance near 633 nm missed the measured one by 4 percentage points in the median, but by 19 to 28 in copper, TiN and AuAl₂, and in an earlier test by 38 in VN."}, "notes": ["The spectrum is that of independent particles, without local fields or spin–orbit coupling. The free electrons' damping isn't calculated, but taken as 0.1 eV. The transitions between bands are smeared by 0.1 eV, and their lifetimes, which would smooth peaks and dips, are left out.", "A reflectance is a flat surface's at normal incidence, and the colour is that of its mirror reflection in daylight. They and ε are means over polarisations. The film is free-standing and has that mean ε, and the sunlight is AM1.5G. The sphere is far smaller than the wavelength, and a value for a range is a mean over photon energy.", "The lowest plasmon is taken as the first energy at which ε₁ rises through zero with an ε₂ under 2, or under 5 if that zero is sharp. The strongest peak of energy loss can lie far higher. Over 8 eV ε₁ often grazes zero, so the plasmon can be many eV wide, and another zero could have counted. Its energy hasn't been tested against measurement."], "structure": {"cell": {"a": 14.635, "c": 6.688}, "sites": [["Ca", "3a", 0, 0, 0], ["Ca", "3b", 0, 0, 0.5], ["Ca", "18f", 0.0513, 0.2529, 0.1663], ["In", "18f", 0.0459, 0.2209, 0.6719]], "relaxed_in": "r²SCAN", "starting_structure": "a calculated one from the Alexandria database"}, "values": {"unscreened_plasma_energy_of_free_electrons_eV": 2.72, "polarisation_of_plasmon_and_onset": "none, as they are those of the mean ε", "lowest_plasmon_eV": 11.11, "interband_onset_eV": null, "reflectance_percent": {"450 nm": 54, "550 nm": 59, "633 nm": 62, "650 nm": 62}, "permittivity_at_633_nm": {"ε1": -8.1, "ε2": 14}, "interband_ε2": {"0.5 eV": 91, "0.75 eV": 70, "1 eV": 46, "1.25 eV": 24, "1.5 eV": 18, "2 eV": 14, "3 eV": 7.2, "5 eV": 3.8}, "plasmonic_quality_−ε1/ε2_at_633_nm": 0.57, "colour_CIELAB": {"L*": 82, "a*": 0, "b*": 5, "C*": 5}, "sunlight_absorbed_by_an_opaque_piece_percent": 35, "daylight_through_a_10_nm_film_percent": 34, "width_of_hyperbolic_range_eV": 0.0, "absorption_of_a_small_sphere_in_water_um2_per_um3": {"400 to 700 nm": 27, "700 to 1350 nm": 5.6}, "mean_interband_ε2_from_800_to_2500_nm": 48}, "ground_state": {"method": "r²SCAN", "program": "dft", "energy_above_hull_meV_per_atom": 24, "magnetic_order": "none"}, "notes_on_the_results": {"notes": ["The mean ε₁ first rises through zero at 0.32 eV, but with an ε₂ of 100 that is too damped to count as a plasmon. The lowest zero that is sharp, or has little loss, is the plasmon at 11.11 eV.", "The mean ε₂ of the transitions between bands is already over 1 at 0.3 eV, the lowest energy that is looked at, so no onset is given. A clear window, in which it stays under 1 just above the plasmon, is looked for only where the plasmon lies under 5 eV.", "At 633 nm, depending on the polarisation, it reflects 61% across c and 64% along c, a contrast of 3 points.", "The absorption of a small sphere of it in water has no strong, clear peak between 0.5 and 5 eV, but rises to 124 μm² per μm³ by 5 eV. The sphere's plasmon needs ε₁ near −3.5 and a small ε₂."]}, "run_times": {"this_property": ["r²SCAN single point with independent-particle optics (14 atoms, 175 k-points, 232 bands, k·p interpolation between the k-points): 58 s on 16 vCPUs (AMD EPYC)."]}}